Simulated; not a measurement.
{"formula": "ZrPd7", "space_group": "I4/mmm", "property": "Bader charges", "method": {"name": "r²SCAN, with Bader's analysis of the density", "program": "our DFT code", "known_error": "In our tests on over 100 crystals, our DFT code's and VASP's mean charges of an element differed by 0.01 e in the median, and by about 0.3 e at most, in perchlorates, where our DFT code's match a calculation with all the electrons."}, "notes": ["Sites are numbered by element in the order of the structure's list, and are given only where an element's atoms differ by 0.05 e or more.", "A Bader charge is not an oxidation state: in a salt it's usually smaller, and in an alloy it also counts how the atoms share the space.", "Our own script averages the atoms' charges, and gives any maximum of the density on a bond between two like atoms of a non-metal or metalloid to those atoms.", "Electrons between the atoms, as in an electride, count as an atom's unless the density has a maximum there."], "values": {"mean_charges_e": {"Zr": 1.84, "Pd": -0.26}, "charges_of_unlike_sites_e": {"Pd1": -0.5, "Pd2": -0.06, "Pd3": -0.3}, "mean_basin_volumes_Å3": {"Zr": 12.1, "Pd": 16.0}}, "structure": {"cell": {"a": 3.962, "c": 15.797}, "sites": [["Zr", "2a", 0, 0, 0], ["Pd", "2b", 0, 0, 0.5], ["Pd", "4e", 0, 0, 0.2512], ["Pd", "8g", 0, 0.5, 0.1244]], "relaxed_in": "r²SCAN", "starting_structure": "a calculated one from the Alexandria database"}, "ground_state": {"method": "r²SCAN", "program": "our DFT code", "energy_above_hull_meV_per_atom": 12, "magnetic_order": "none"}, "run_times": {"this_property": ["Our DFT code, r²SCAN single point with Bader charges (8 atoms, 800 k-points): 22 s on 4 vCPUs (AMD EPYC)."]}}